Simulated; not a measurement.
{"formula": "BaCuScTeSe2", "space_group": "Cmcm", "property": "effective masses", "method": {"name": "r²SCAN+rVV10 without spin–orbit coupling or phonons, as the bare bands' conductivity masses, averaged over each edge's carriers at 300 K", "program": "The DFT code and BoltzTraP2 26.3.1", "known_error": "In our tests against HSE06 with spin–orbit coupling, r²SCAN's mean masses were 8% off for the electrons of 12 semiconductors and 13% off for the holes of nine, which were mostly too light."}, "notes": ["A carrier's mass is the harmonic mean over directions.", "The distance to the next band is the least at one k-point, among the states within 0.1 eV of the edge.", "Spin–orbit coupling on its heavy atoms can change the masses markedly.", "Coordinates of k are in the reciprocal axes of the conventional cell.", "The remaining notes are on the crystal's structure and ground state.", "r²SCAN+rVV10 puts Cu's and Ag's filled d levels too high, so such a compound's gap is typically 0.6 to 1.1 eV too narrow, and can close."], "values": {"electron_mass_mₑ": 0.76, "electron_masses_by_direction_mₑ": {"along a": 0.39, "along c": 1.3, "along b": 1.7}, "electron_density_of_states_mass_mₑ": 0.94, "effective_density_of_conduction_states_at_300_K_per_cm3": 2.3e+19, "conduction_bottom_at": "zone-boundary point k = (0, 1, 0)", "distance_to_the_next_conduction_band_eV": 0.21, "hole_mass_mₑ": 0.44, "hole_masses_by_direction_mₑ": {"along a": 0.2, "along c": 0.63, "along b": 2.5}, "hole_density_of_states_mass_mₑ": 0.61, "effective_density_of_valence_states_at_300_K_per_cm3": 1.2e+19, "valence_top_at": "Γ", "distance_to_the_next_valence_band_eV": 0.12}, "structure": {"cell": {"a": 4.112, "b": 14.274, "c": 10.663}, "sites": [["Ba", "4c", 0, 0.2315, 0.25], ["Cu", "4c", 0, 0.5319, 0.25], ["Sc", "4a", 0, 0, 0], ["Te", "4c", 0, 0.9221, 0.25], ["Se", "8f", 0, 0.3766, 0.5576]], "relaxed_in": "r²SCAN+rVV10", "starting_structure": "a calculated one from the Open Quantum Materials Database"}, "ground_state": {"method": "r²SCAN+rVV10", "program": "dft", "energy_above_hull_meV_per_atom": 40, "magnetic_order": "none"}, "run_times": {"this_property": ["r²SCAN+rVV10 single point with band energies, 6 runs (12 atoms, 96 k-points): from 12 s (bands at 42 k-points) to 39 s (bands at 320 k-points) on 16 vCPUs (AMD EPYC), summing to 2.4 min.", "BoltzTraP2, band interpolation and Boltzmann transport (12 atoms, 4 bands, 540 irreducible k-points): 21 s on 4 vCPUs (Intel Xeon).", "Together these used 40 vCPU-minutes."]}}